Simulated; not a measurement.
{"formula": "MgCdCr4O8", "space_group": "F-43m", "property": "refractive index and optical absorption", "method": {"name": "r²SCAN+U by independent particles, moved to HSE06's gap, without excitons, local fields, phonons or spin–orbit coupling", "program": "dft", "known_error": "We have no test on magnets, and in our tests on 54 other crystals with direct gaps over 1.2 eV, it missed the refractive index measured below the gap by 3% on average."}, "notes": ["In a magnet one shift for all transitions is crude, and those within an ion's own shell, which colour many such crystals, are missing. Its magnetic order, with its orbitals, has less symmetry than the given structure, and so adds to any difference between polarisations. Domains, or warmth, would average that part out.", "The onsets share the error of HSE06's gap. In our tests on 44 magnetic insulators of 3d metals, HSE06 missed the measured gap, mostly an edge of absorption, by 0.7 eV on average, and was usually too wide.", "The remaining notes are on the crystal's structure and ground state.", "In our tests on oxides, the gap in r²SCAN with a U missed measured ones by 0.5 eV on average, and was about as often too wide as too narrow.", "r²SCAN+U can choose the wrong magnetic order, or give one to a crystal that really has none."], "caution": "Some of these results are doubtful; see the notes after them.", "values": {"refractive_index_at_long_wavelengths": 2.03, "electronic_permittivity": 4.13, "refractive_index_at_589_nm": 2.08, "abbe_number": 31, "onset_of_direct_absorption_at_1_per_μm_eV": 4.41, "onset_above_band_gap_eV": 0.07, "onset_of_direct_absorption_at_10_per_μm_eV": 5.18, "direct_absorption_at_589_nm_per_μm": 0, "efficiency_of_an_ideal_solar_cell_0.5_μm_thick_by_direct_absorption_percent": 0.0}, "structure": {"cell": {"a": 8.493}, "sites": [["Mg", "4a", 0, 0, 0], ["Cd", "4c", 0.25, 0.25, 0.25], ["Cr", "16e", 0.6257, 0.6257, 0.6257], ["O", "16e", 0.3935, 0.3935, 0.3935], ["O", "16e", 0.8637, 0.8637, 0.8637]], "relaxed_in": "r²SCAN+U (U = 1 eV on Cr)", "starting_structure": "a calculated one, made by putting other elements into a structure from the Materials Project or the Crystallography Open Database and relaxing it with the learned potential PET-OMat"}, "ground_state": {"method": "r²SCAN+U", "program": "dft", "energy_above_hull_meV_per_atom": 12, "magnetic_order": "antiferromagnetic"}, "notes_on_the_results": {"notes": ["Every transition is moved up by 1.44 eV, which makes the least direct gap 4.34 eV, as in HSE06. That is also its band gap.", "The transition across r²SCAN+U's least direct gap is weak: its Kane energy 2|p|²/m is 0.15 eV, as a mean over polarisations. That is summed over the 2 transitions within about 0.03 eV of the lowest. The first transition at that point whose mean Kane energy is 1 eV or more lies 2.17 eV higher.", "Some polarisation reaches 1 per μm at 4.40 eV, and at 4.70 eV all of them do, a spread of 0.30 eV.", "Up to 11 eV, the mean ε₂, smoothed by 0.1 eV, has peaks of 2.4 at 5.7 eV, 6.4 at 7.1 eV, 7.2 at 7.7 eV and 6.1 at 9.3 eV.", "The order of its spins splits polarisations that the given structure makes alike, so the spread of the onsets is unsure, and the birefringence may owe something to that order.", "The remaining notes are on the crystal's structure and ground state.", "In its magnetic order, a distortion strains the crystal by up to 0.4% and shifts atoms by up to 0.01 Å, which is averaged out in the structure that is given."]}, "run_times": {"this_property": ["HSE06 single point with band energies (28 atoms, 32 k-points, bands at 1 k-point, spin-polarised): 1.9 min on 16 vCPUs (Intel Xeon).", "r²SCAN+U single point with independent-particle optics (28 atoms, 108 k-points, 246 bands, k·p interpolation between the k-points, spin-polarised): 1.9 min on 16 vCPUs (Intel Xeon).", "r²SCAN+U single point with independent-particle optics (28 atoms, 108 k-points, 1 k-point for the optics, 81 empty bands, spin-polarised): 85 s on 16 vCPUs (Intel Xeon).", "Together these used 84 vCPU-minutes."]}}